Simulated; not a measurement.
{"formula": "Sr2CoPdAs4", "space_group": "Amm2", "property": "magnetic ordering temperature, exchange couplings and magnons", "method": {"name": "r²SCAN linear response, with a classical Monte Carlo", "program": "The DFT code and UppASD 6.0.2"}, "notes": ["The spins are turned slightly, with all the electrons free to relax, and the energy is mapped on E = −Σ J e·e over pairs of unit vectors, so a positive J favours parallel spins.", "The model leaves out anisotropy, which can hold a collinear order against a small gain.", "The Curie–Weiss temperature is much rougher than an ordering temperature, and can have the wrong sign where couplings compete.", "A coupling's neighbours are the number of such pairs that an atom of its first site has, on average.", "The remaining notes are on the crystal's structure and ground state.", "r²SCAN puts the magnetic metals Cr, Fe and Co too low in energy beside many of their compounds, so one that has been made can seem unstable, most of all where that element is among its competing phases.", "r²SCAN can give a metal moments that are too large, or that the real one lacks, and can choose the wrong order."], "caution": "Some of these results are doubtful; see the notes after them.", "structure": {"cell": {"a": 4.557, "b": 4.447, "c": 16.691}, "sites": [["Sr", "2a", 0, 0, 0], ["Sr", "2b", 0.5, 0, 0.2106], ["Co", "2a", 0, 0, 0.7905], ["Pd", "2b", 0.5, 0, 0.4219], ["As", "2a", 0, 0, 0.3527], ["As", "2a", 0, 0, 0.6502], ["As", "2b", 0.5, 0, 0.5724], ["As", "2b", 0.5, 0, 0.8477]], "relaxed_in": "r²SCAN", "starting_structure": "a calculated one from the Open Quantum Materials Database"}, "values": {"neel_temperature_K": null, "mean_field_temperature_K": null, "curie_weiss_temperature_K": 5.9, "model_keeps_the_order": false, "magnon_bandwidth_meV": null, "mean_spins_with_what_they_induce_μB": {"Co": 1.26}, "chief_couplings": [{"pair": "Co–Co", "distance_Å": 4.45, "neighbours": 2, "spins": "opposed", "J_meV": -10.3}, {"pair": "Co–Co", "distance_Å": 6.37, "neighbours": 4, "spins": "parallel", "J_meV": 5.6}, {"pair": "Co–Co", "distance_Å": 9.11, "neighbours": 2, "spins": "parallel", "J_meV": -2.6}, {"pair": "Co–Co", "distance_Å": 9.77, "neighbours": 4, "spins": "opposed", "J_meV": 0.44}, {"pair": "Co–Co", "distance_Å": 9.77, "neighbours": 4, "spins": "parallel", "J_meV": 0.22}, {"pair": "Co–Co", "distance_Å": 10.14, "neighbours": 4, "spins": "opposed", "J_meV": 2.8}, {"pair": "Co–Co", "distance_Å": 12.56, "neighbours": 8, "spins": "half opposed", "J_meV": -0.46}, {"pair": "Co–Co", "distance_Å": 18.23, "neighbours": 2, "spins": "parallel", "J_meV": -1.6}]}, "ground_state": {"method": "r²SCAN", "program": "dft", "energy_above_hull_meV_per_atom": 58, "magnetic_order": "antiferromagnetic"}, "notes_on_the_results": {"notes": ["The state that began with all its spins parallel has moments of quite other sizes, and lies 40 meV per spin above this order in r²SCAN, which is far more than in the model. So its spins don't follow the model, and none of these values can be relied on.", "In this calculation it is a metal.", "All of one atom's couplings add up to: Co +28.0 meV. In such a sum each counts as positive where it favours this order. The model fades them out between 12 and 24 Å, and each sum is of the faded ones, though the chief couplings are given whole. In the model, parallel spins lie 13 meV per spin above this order, with the structure held.", "Cooled in UppASD, the model ends in a spiral or canted state, 5.3 meV per spin below this order. That gain is 27.8% of the cooled state's energy. In that state the Co–Co pairs at 6.37 Å that are parallel in this order have a mean cosine of +0.27, and the Co–Co pairs at 10.14 Å that are opposed in this order have a mean cosine of +0.84.", "In a classical Monte Carlo (UppASD) the cooled state orders at 73 K, against 148 K in mean field. Since that state isn't the collinear order that was calculated, neither of its temperatures is given as a value. Couplings from small turns may not hold so far from the calculated order, so they suggest only that turning some spins would lower it. In one direction its order has next to no stiffness, since its layers or chains are hardly coupled or since couplings cancel, and a lone layer or chain of such spins never quite orders. So the Monte Carlo's figure is only an estimate: the temperature at which the order spreads across the finite sample that was simulated, or across one of its layers. Whether and where the real crystal orders would depend on its anisotropy and on quantum fluctuations, which are left out.", "The response is on a k-mesh of 288 points, with a smearing of 0.1 eV.", "A metal's distant couplings converge slowly. In our test on 142 metals of up to 16 atoms, by the force theorem, a k-mesh 1.5 times as fine, with the couplings faded out by 36 Å, changed the mean-field temperature by a median 1%. It changed those stiffnesses and magnon speeds that we would give as values by a median 3%, and one in ten by over 14%, and it reversed the order's stability against small turns in 9 of the metals."]}, "run_times": {"this_property": ["r²SCAN single point (16 atoms, 45 k-points, spin-polarised, light settings): 40 s on 4 vCPUs (AMD EPYC).", "r²SCAN single point with exchange couplings (16 atoms, 288 k-points, spin-polarised): 18 min on 60 vCPUs (Intel Xeon).", "UppASD, classical Heisenberg Monte Carlo temperature scan with the model's ground state (2 spins and 334 couplings per cell, supercells of some thousands of spins): 4.2 min on 2 vCPUs (AMD EPYC).", "Together these used 18 vCPU-hours."]}}